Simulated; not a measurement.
{"formula": "Rb4Np3SbTe8", "space_group": "R-3m", "property": "Mössbauer parameters", "of": {"nucleus": "237Np"}, "method": {"name": "r²SCAN+rVV10", "program": "dft", "known_error": "In our tests its isomer shifts missed 6 measured ones by 6 mm/s on average, of a range of 92."}, "notes": ["The parameters are for atoms at rest. They are calculated with harder PAW data than usual. Velocities are for the γ ray of 59.54 keV. The coupling is eQVzz, for the ground level's tabulated quadrupole moment Q of +3886 mb (Stone, IAEA, INDC(NDS)-0833, 2021).", "The isomer shift is against NpAl₂, from the density at the nucleus by a straight line that is fitted to the measured shifts of 6 sites. So few sites, of which only one is in a metal, make the known error itself unsure. The one of Np(VI) was missed by 16 mm/s when it was left out of the fit. We haven't compared this nucleus's calculated couplings with measured ones.", "Spin–orbit coupling is left out, which can move the gradients at and beside Np, Sb and Te. In our tests it moved some heavy elements' by next to nothing, and Bi's in Bi₂Se₃ by over half.", "The gradients are those of the magnetic state, whose order, uneven filling of the orbitals or slight distortion can give a site a gradient or an asymmetry that the structure's symmetry forbids.", "The remaining notes are on the crystal's structure and ground state.", "A partly filled 5f shell has several states in r²SCAN, and a calculation can end in one that is up to 0.1 eV per atom above the lowest, with another gap and another ranking of the magnetic orders.", "The ground state's moments on neptunium are the spins alone, without the orbital moments that spin–orbit coupling brings. The real moments on neptunium, and their order, may be quite different, or they may vanish.", "With moments on an open 5f shell, the gap in r²SCAN+rVV10 was typically one to two thirds of HSE06's in our tests, both without spin–orbit coupling, which may narrow them.", "With spin–orbit coupling a gap in r²SCAN+rVV10 is usually too narrow, so it needn't be nearer the real one than the gap without.", "r²SCAN+rVV10 can choose the wrong magnetic order, or give one to a crystal that really has none."], "caution": "The crystal's structure or ground state is in some doubt; see the notes after the results.", "values": {"sites": {"Np": {"isomer_shift_mm_per_s": 24, "quadrupole_coupling_mm_per_s": null}}}, "structure": {"cell": {"a": 9.183, "c": 25.242}, "sites": [["Rb", "3a", 0, 0, 0], ["Rb", "9e", 0.5, 0, 0], ["Np", "9d", 0.5, 0, 0.5], ["Sb", "3b", 0, 0, 0.5], ["Te", "6c", 0, 0, 0.2355], ["Te", "18h", 0.1641, 0.8359, 0.5679]], "relaxed_in": "r²SCAN+rVV10", "starting_structure": "a calculated one from the Alexandria database"}, "ground_state": {"method": "r²SCAN+rVV10", "program": "dft", "energy_above_hull_meV_per_atom": 6, "magnetic_order": "ferrimagnetic", "kind_of_order_is_decided_in_this_method": false}, "notes_on_the_results": {"notes": ["At Np the calculation gives a quadrupole coupling eQVzz of +10.21 mm/s, from Vzz = +5.22 and η = 0.08 to 0.10, with Vzz in 10²¹ V/m².", "No quadrupole coupling is given as a value, since the f shell may be partly filled, and this calculation can't be relied on for which of its orbitals are filled.", "No hyperfine field is given, since at Np it usually comes mostly from the 5f electrons' orbital moment, which needs spin–orbit coupling.", "The remaining notes are on the crystal's structure and ground state.", "The magnetic order is undecided, since the states that were compared may fill their orbitals differently.", "An earlier run with moments ended about 37 meV per atom below the ground state that is given, in a state of the electrons that the final runs didn't find again. So the crystal's energy is probably too high by about that, and the differences between its magnetic orders are in doubt."]}, "run_times": {"this_property": ["r²SCAN+rVV10 single point with electric field gradients (16 atoms, 4×4×4 k-mesh, spin-polarised, 800 eV cutoff): 10 min on 16 vCPUs (Intel Xeon)."]}}